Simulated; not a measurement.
{"step": "SiClF2* → SiF2* + Cl*", "face": "Ti₅Si₃(0001)", "about": "Part of a network of reactions for the thermal atomic layer deposition of Ti5Si3 on itself. The slab was cut from the crystal at rev-vdW-DF2's lattice (a = 7.444, c = 5.105 Å), and is 7.7 Å thick, with its lowest 53% of atoms held and Si and Ti outermost. In rev-vdW-DF2 it had the lowest surface energy of 13 endings of 3 low-index faces that aren't polar, each in its smallest cell, at chemical potentials midway between those of the film's equilibria with its two neighbouring solids. It's a magnet in rev-vdW-DF2, with up to 0.3 μB on an atom, and the learned potentials that proposed its structures take no spin. In rev-vdW-DF2's tests of this slab with Cl, CO and an adatom, a finer k-mesh than the energies' moved an energy of adsorption by up to 0.005 eV (0.2%), and more held layers by 0.08 eV (3.8%), where the percentages are of those energies' mean size. The moments lie in the slab's held underside, and the calculated crystal has none. They vary by a few μB a cell with the method and the k-mesh, at little cost in energy. r²SCAN+rVV10 would make the clean slab a stronger magnet, and 10 meV an atom lower than without spin, but that state isn't used.", "method": "Plane-wave PAW DFT in our DFT code. rev-vdW-DF2 made the structures and vibrations, from starts that learned potentials proposed, and r²SCAN+rVV10, optB88-vdW and RPBE are single points on those structures. optB88-vdW is close kin to rev-vdW-DF2, so their agreement shows little, and RPBE has no dispersion, so it binds large fragments too weakly. A star marks what is adsorbed. Each fragment is alone in its cell on a clean face, where a film that grows is crowded and rough. Energies are electronic, with no zero-point energy unless they say so. The slab is Ti54Si36, with its lowest 48 atoms held, in a cell of 1.44 nm² by 25 Å, with a dipole correction. Its k-mesh is 2×2 shifted for structures and 3×3 shifted for energies, which are extrapolated from a Gaussian smearing of 0.2 eV. Each energy had a search for lower electronic states. rev-vdW-DF2's also tested for a magnet, and the other methods have spin only where it found one. Wavenumbers are with the slab held still, so by the reduced mass the stretch of a bond to one of its atoms is too low, by up to about half where that atom is much the lighter. Reactants and products are each at their lowest found, and apart, from runs that aren't among those timed here. Atoms count as bonded within 1.22 times the sum of their covalent radii plus 0.1 Å, and hollows of different stacking aren't told apart.", "search": "The learned potential PET-MAD began 18 scans and 40 guesses with the bonds half made, and refined the lowest, which it also tried at 24 other places. Another learned potential climbed from 32 copies of the lowest tops. DFT tried 3 of the lowest paths, and a lower one may exist. Moves between sites and conformers are taken to be faster than the step. One calculator jumped between all these structures, which is the likely cause of any warning on its trajectory's energy.", "known_errors": ["Against 15 barriers of small molecules on Ru, Rh, Ir and NiAl, derived from measurements (three are those of functionals that match molecular beams, one of them RPBE), the mean absolute error was 0.41 eV (46% of the mean size) in rev-vdW-DF2, 0.50 (55%) in r²SCAN+rVV10, 0.35 (39%) in optB88-vdW and 0.16 (18%) in RPBE. On average rev-vdW-DF2 put the 7 from the gas 0.56 eV (77%) too low, the 5 splittings on the surface 0.29 eV (31%) too low and the 3 recombinations 0.28 eV (22%) too high. In rev-vdW-DF2, 29 differences between them of over 0.2 eV (0.87 on average) were 58% off, and 86% had the right sign. So rev-vdW-DF2 missed our pass mark (0.2 eV and 25%, with differences under 50% off and 85% right in sign). RPBE met it. Trends between faces are barely tested. No measured case had a halogen, a precursor or a large ligand, or was on Mo or a silicide.", "A random 162 steps were searched again on PET-MAD alone, about three times as hard and from another seed. In rev-vdW-DF2 its top was over 0.1 eV lower (about 14% of a typical barrier) in 24, and that much higher in 11. Only 10 of the lower ones were converged saddles that lead to the products, and those were at most 0.5 eV lower.", "As a test of the program alone, VASP made r²SCAN+rVV10 single points on the same structures for 1099 steps of smaller fragments without spin. Its barriers differed from our DFT code's by a mean 0.004 eV (0.6% of their mean size), and by at most 0.03."], "outcome": "The top is a saddle that was converged on DFT's forces, with a negative curvature along its mode. DFT relaxations from its two sides gave the structures before and after it. Those could stop at 0.05 eV/Å, so either may be a shelf and no true minimum.", "top_above_the_reactants_eV": {"rev-vdW-DF2": 0.78, "r²SCAN+rVV10": 0.83, "optB88-vdW": 0.85, "RPBE": 0.81, "range": "0.07 eV, 9% of their mean size (0.07 eV without RPBE)"}, "reaction_energy_eV": {"rev-vdW-DF2": -1.3, "r²SCAN+rVV10": -1.27, "optB88-vdW": -1.28, "RPBE": -0.95, "range": "0.35 eV, 29% of their mean size (0.03 eV without RPBE)", "signs": "agree"}, "rates": {"about": "By transition-state theory, at kT/h over the highest in free energy of the top and the two sides, with no tunnelling, diffusion or count of equivalent paths. Where two fragments meet, a constant is per site, and is to be multiplied by both coverages. The adsorbate's atoms vibrate harmonically on a rigid slab, with imaginary modes and those under 50 cm⁻¹ raised to that, which understates the entropy of what is loosely bound.", "°C": [200, 300, 400], "forward": {"rev-vdW-DF2_zero_point_change_to_the_top_eV": -0.02, "rev-vdW-DF2_prefactor_over_the_top_at_300_°C_per_s": "2.9e+12", "log10_rate_constant_per_s": {"rev-vdW-DF2": [4.3, 5.8, 6.8], "r²SCAN+rVV10": [3.8, 5.3, 6.4], "optB88-vdW": [3.6, 5.2, 6.3], "RPBE": [4.0, 5.5, 6.5], "range": [0.7, 0.6, 0.5], "range_without_RPBE": [0.7, 0.6, 0.5]}}, "backward": {"rev-vdW-DF2_zero_point_change_to_the_top_eV": 0.0, "rev-vdW-DF2_prefactor_over_the_top_at_300_°C_per_s": "1.5e+13", "log10_rate_constant_per_s": {"rev-vdW-DF2": [-9.0, -5.1, -2.3], "r²SCAN+rVV10": [-9.1, -5.2, -2.5], "optB88-vdW": [-9.4, -5.5, -2.7], "RPBE": [-5.5, -2.3, 0.0], "range": [3.9, 3.2, 2.7], "range_without_RPBE": [0.4, 0.4, 0.4]}}}, "in_rev-vdW-DF2": {"apart": {"SiClF2*": "Si to 3 Ti; F to 1 Ti; Cl to 1 Ti", "Cl*": "Cl to 3 Ti", "SiF2*": "F to 1 Ti (×2); Si to 3 Ti"}, "along_the_path": {"before": {"eV_against_the_top_on_the_structures_mesh": -0.04, "parting_Si2–Cl4_Å": 2.33, "bonded": "Si to 3 Si and 3 Ti; F to 1 Ti; Cl to 1 Ti"}, "top": {"eV_against_the_top_on_the_structures_mesh": 0.0, "parting_Si2–Cl4_Å": 2.78, "bonded": "Si to 3 Si and 3 Ti; F to 1 Ti; Cl to 1 Ti"}, "after": {"eV_against_the_top_on_the_structures_mesh": -1.11, "parting_Si2–Cl4_Å": 4.38, "bonded": "Si to 2 Si and 2 Ti; F to 1 Ti; Cl to 3 Ti"}}, "at_the_top": {"bonds_to_the_slab_Å": {"Si2–Ti(s)": [2.41, 2.88, 3.1], "Si2–Si(s)": [2.62, 2.75, 2.92], "F3–Ti(s)": [2.28], "Cl4–Ti(s)": [2.32]}, "own_bonds_Å": {"F1–Si2": 1.61, "Si2–F3": 1.71}, "bader_charge_e": -0.96, "bader_charges_e": {"F1": -0.86, "Si2": 1.37, "F3": -0.86, "Cl4": -0.61}, "work_function_eV": {"clean": 4.54, "with_it": 4.89}, "d_band_centre_of_the_bonded_atoms_when_clean_eV": 1.04, "moment_of_the_cell_μB": {"clean": 2.07, "with_it": 0.63}, "largest_move_of_a_slab_atom_Å": 0.31, "wavenumbers_cm-1": "50i 68 94 116 158 194 209 222 284 360 605 821", "structure_Å": "F1 0.00 0.00 2.52; Si2 0.64 -0.77 1.26; F3 0.70 -2.32 1.98; Cl4 3.05 0.05 2.39; Ti(s) 0.67 -0.52 -1.14; Ti(s) 3.28 0.38 0.10; Ti(s) 0.20 -3.32 -0.01; Si(s) -1.52 -1.40 -0.08; Si(s) 0.99 1.80 -0.08; Si(s) 2.52 -2.05 -0.30"}}, "doubts": ["Some of these results are doubtful; see the notes after them."], "notes_on_the_results": {"doubts": ["SiClF2* has no spin in r²SCAN+rVV10, which would make the slab a stronger magnet. Its energy includes rev-vdW-DF2's change with spin less the clean slab's, of -0.01 eV.", "SiClF2* had the program's warning on its electronic state: unconfirmed state.", "Cl* has no spin in r²SCAN+rVV10, which would make the slab a stronger magnet. Its energy includes rev-vdW-DF2's change with spin less the clean slab's, of -0.03 eV.", "Cl* had the program's warning on its electronic state: unconfirmed state.", "SiF2* has no spin in r²SCAN+rVV10, which would make the slab a stronger magnet. Its energy includes rev-vdW-DF2's change with spin less the clean slab's, of -0.01 eV.", "SiF2* had the program's warning on its electronic state: unconfirmed state.", "The top has no spin in r²SCAN+rVV10, which would make the slab a stronger magnet. Its energy includes rev-vdW-DF2's change with spin less the clean slab's, of -0.02 eV.", "The top had the program's warning on its electronic state: unconfirmed state."]}, "run_times": ["a search for a fragment's poses with the learned potential PET-MAD (94 atoms): 777 s on 16 vCPUs (Intel Xeon).", "a search for a step's saddles with the learned potential PET-MAD (94 atoms): 715 s on 16 vCPUs (AMD EPYC).", "rev-vdW-DF2 search for a saddle and its ends in our DFT code, with the learned potential PET-MAD choosing the steps, 2 runs (94 atoms): 3,056 to 3,363 s each on 16 vCPUs (AMD EPYC, Intel Xeon).", "rev-vdW-DF2 relaxation of a slab in our DFT code (90 atoms): 360 s on 16 vCPUs (AMD EPYC).", "rev-vdW-DF2 single point on a slab in our DFT code, with a search for lower electronic states, 5 runs (90 to 94 atoms): 38 to 9,352 s each on 16 vCPUs (AMD EPYC, Intel Xeon).", "r²SCAN+rVV10 single point on a slab in our DFT code, with a search for lower electronic states, 2 runs (90 to 94 atoms): 334 to 339 s each on 16 vCPUs (AMD EPYC, Intel Xeon).", "optB88-vdW single point on a slab in our DFT code, with a search for lower electronic states, 2 runs (90 to 94 atoms): 889 to 2,532 s each on 16 vCPUs (AMD EPYC, Intel Xeon).", "RPBE single point on a slab in our DFT code, with a search for lower electronic states, 2 runs (90 to 94 atoms): 1,175 to 1,374 s each on 16 vCPUs (AMD EPYC, Intel Xeon).", "searches for saddles and their ends with a learned potential, and not DFT (94 atoms): 29 s on one shared H100.", "rev-vdW-DF2 force constants of an adsorbate by finite differences in our DFT code (94 atoms): 924 s on 16 vCPUs (AMD EPYC)."]}